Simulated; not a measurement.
{"formula": "Sr2Ca3P4", "space_group": "P2_1/c", "property": "Seebeck coefficient against doping and temperature", "of": {"carriers": "holes"}, "method": {"name": "Boltzmann equation at a constant relaxation time, on HSE06's bands with spin–orbit coupling, as our own script fitted them to its levels and r²SCAN's", "program": "The DFT code and BoltzTraP2 26.3.1", "known_error": "In our only tests with gaps over 1 eV in r²SCAN, on three oxides and TiCoSb, whose gaps reach 2.2 eV, it fell short of all 14 measured coefficients, typically by a third."}, "notes": ["BoltzTraP2 interpolated the bands from 588 k-points that symmetry leaves distinct, and misses further points near the edges by about 3 meV.", "Each mass is that of one parabolic band with as many holes and the same conductivity or Seebeck coefficient.", "The values without an axis are for grains of all orientations side by side. In so low a symmetry the axes are the conductivity's principal ones, which are found anew at each doping and temperature.", "While one sign of carrier conducts, the coefficient depends on how the relaxation time changes with energy, and not on its length. The second set of values has scattering in proportion to the density of states, which in doped crystals missed measurements by more, nearly always falling short, and sometimes had the wrong sign.", "The highest power factor is sought among the dopings of 10¹⁷ to 10²¹ per cm³ that give the coefficient the carriers' own sign, and leave the Fermi level within 0.5 eV of the gap.", "Doping only moves the Fermi level in the static crystal's bands, which is crude at 10²¹ per cm³. Phonon drag and polarons are left out, and whether the crystal can be so doped or so heated isn't calculated.", "The remaining notes are on the crystal's structure and ground state.", "The gap in r²SCAN is typically 20 to 30% too narrow, by our tests."], "structure": {"cell": {"a": 8.281, "b": 7.725, "c": 7.675, "beta": 113.98}, "sites": [["Sr", "4e", 0.3084, 0.1805, 0.4505], ["Ca", "2a", 0, 0, 0], ["Ca", "4e", 0.2844, 0.6518, 0.2859], ["P", "4e", 0.0054, 0.106, 0.6074], ["P", "4e", 0.3939, 0.5364, 0.6762]], "relaxed_in": "r²SCAN", "starting_structure": "a guess, made by putting other elements into another crystal's structure, and relaxing or resizing it with learned potentials"}, "values": {"net_doping_per_cm3": [1e+18, 1e+19, 1e+20, 1e+21], "seebeck_coefficient_microvolt_per_K": {"300 K": [580, 384, 205, 78], "600 K": [692, 494, 300, 123], "900 K": [732, 540, 343, 152]}, "seebeck_coefficient_with_scattering_by_density_of_states_microvolt_per_K": {"300 K": [497, 301, 125, 34], "600 K": [608, 411, 220, 66], "900 K": [666, 472, 276, 98]}, "seebeck_coefficient_by_axis_microvolt_per_K": {"best conducting": {"300 K": [590, 393, 214, 81], "600 K": [700, 502, 307, 126], "900 K": [740, 544, 346, 152]}, "second": {"300 K": [568, 371, 187, 51], "600 K": [663, 465, 270, 94], "900 K": [704, 516, 319, 133]}, "third": {"300 K": [548, 352, 177, 92], "600 K": [682, 485, 294, 132], "900 K": [716, 547, 352, 169]}}, "conductivity_over_relaxation_time_1e18_per_ohm_m_s": {"300 K": [0.029, 0.29, 2.8, 24], "600 K": [0.024, 0.24, 2.3, 20], "900 K": [0.019, 0.19, 1.9, 16]}, "conductivity_over_relaxation_time_by_axis_1e18_per_ohm_m_s": {"best conducting": {"300 K": [0.06, 0.59, 5.8, 54], "600 K": [0.053, 0.53, 5.2, 46], "900 K": [0.043, 0.43, 4.3, 37]}, "second": {"300 K": [0.017, 0.17, 1.6, 10], "600 K": [0.012, 0.12, 1.1, 7.9], "900 K": [0.0084, 0.083, 0.81, 6.2]}, "third": {"300 K": [0.011, 0.11, 0.9, 6.4], "600 K": [0.0073, 0.073, 0.7, 5.8], "900 K": [0.0059, 0.058, 0.57, 5.0]}}, "undoped_seebeck_coefficient_microvolt_per_K": {"900 K": -226}, "undoped_seebeck_coefficient_with_scattering_by_density_of_states_microvolt_per_K": {"900 K": -51}, "undoped_seebeck_coefficient_by_axis_microvolt_per_K": {"best conducting": {"900 K": 1}, "second": {"900 K": -802}, "third": {"900 K": 350}}, "undoped_conductivity_over_relaxation_time_1e18_per_ohm_m_s": {"900 K": 0.0021}, "undoped_conductivity_over_relaxation_time_by_axis_1e18_per_ohm_m_s": {"best conducting": {"900 K": 0.0033}, "second": {"900 K": 0.0022}, "third": {"900 K": 0.0009}}, "undoped_carriers_of_each_sign_per_cm3": {"900 K": 4.4e+16}, "fermi_level_below_the_valence_band_top_eV": {"300 K": [-0.11, -0.05, 0.02, 0.14], "600 K": [-0.28, -0.16, -0.04, 0.12], "900 K": [-0.49, -0.31, -0.13, 0.08]}, "conductivity_mass_in_electron_masses": {"300 K": [0.96, 0.97, 1.0, 1.2], "600 K": [1.2, 1.2, 1.2, 1.4], "900 K": [1.5, 1.5, 1.5, 1.7]}, "seebeck_mass_in_electron_masses": {"300 K": [2.0, 2.0, 2.2, 2.7], "600 K": [2.3, 2.3, 2.4, 2.3], "900 K": [2.2, 2.2, 2.2, 2.1]}, "highest_power_factor_over_relaxation_time_1e10_W_per_m_K2_s": {"300 K": 16, "600 K": 33, "900 K": 39}, "doping_at_that_power_factor_per_cm3": {"300 K": 5e+20, "600 K": 6e+20, "900 K": 7e+20}, "seebeck_coefficient_at_that_power_factor_microvolt_per_K": {"300 K": 109, "600 K": 165, "900 K": 183}, "gap_of_these_bands_eV": 1.53}, "ground_state": {"method": "r²SCAN", "program": "dft", "energy_above_hull_meV_per_atom": 0, "magnetic_order": "none"}, "notes_on_the_results": {"notes": ["The bands are r²SCAN's, corrected by a fit to HSE06's own levels at 36 k-points. Near the edges the fit misses a point that is left out of it by about 4 meV, on average.", "The bands have a gap of 1.53 eV, against a gap of 1.12 eV in r²SCAN with spin–orbit coupling.", "Within 0.3 eV of their top, the valence bands have maxima at a point near k = (0, 0, 0.37) (2 valleys) and at the zone-boundary point k = (0.5, 0, 0) (one valley, 0.12 eV lower). Here k is in the reciprocal axes of the conventional cell. Valleys with a barrier of under 15 meV between them count as one.", "The undoped values hang on the gap, and the coefficient above all on the assumption that electrons and holes have the same relaxation time. At 900 K they hold only for a perfect crystal, since a real one's defects can outnumber so few carriers. At 300 and 600 K the gap is too wide for the sums to give them."]}, "run_times": {"this_property": ["r²SCAN+SOC single point with band energies, 11 runs (18 atoms, 3×3×3 k-mesh): from 12 s (bands at 6 k-points) to 79 s (bands at 87 k-points) on 16 vCPUs (AMD EPYC), summing to 9.6 min.", "Gaussian-process model of a hybrid's correction to the bands, 3 runs: 4 s each on 4 vCPUs (Intel Xeon), summing to 12 s.", "HSE06+SOC single point with band energies, 3 runs (18 atoms, 12 k-points, light settings): from 72 s (bands at 9 k-points) to 93 s (bands at 12 k-points) on 32 vCPUs (AMD EPYC), summing to 4.0 min.", "BoltzTraP2, band interpolation and Boltzmann transport (18 atoms, 15 bands, 588 irreducible k-points): 14 s on 4 vCPUs (Intel Xeon).", "BoltzTraP2, band interpolation and search for valleys (18 atoms, 15 bands, 588 irreducible k-points): 11 s on 4 vCPUs (Intel Xeon).", "Together these used 4.7 vCPU-hours."]}}